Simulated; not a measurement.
{"material": "amorphous SiO₂/largely crystalline HfO₂ with an oxide layer of 75% P and 25% Nb", "family": "dipole layers between amorphous silica and largely crystalline hafnia", "design": {"dopant": "Nb", "codopant": "P", "share": 75}, "added_cations_1e14_per_cm2": {"Nb": 1.81, "P": 5.44}, "method": "Learned potentials made this structure. NEP89 quenched the two films, and PET-MAD relaxed them, and then, with every mass set to 25 u, melted the middle of the stack at 5000 K, held it at 3200 K for 4.5 ps, cooled it to 1400 K in 9 ps and then to 100 K, and relaxed it. r²SCAN at 500 eV (PAW, Γ point, dipole correction) then relaxed it for up to 12 steps, towards 0.12 eV/Å. Atoms tagged 0 stayed where the potentials put them, and those tagged 2 moved as one body. The undoped stacks' and crystalline oxides' values were calculated beforehand in the DFT code, with the same PAW files. A threshold shift is the vacuum step of a blank, which is the same stack with a layer of HfO₂, less this stack's. Each film's order is measured by the strongest Bragg peak of its outermost 12 cations, which is 1 in a perfect crystal. With only that many atoms, even a glass has a sizeable peak by chance. They are mostly atoms that are held during the melt, so either film can be less ordered nearer the layer. A cell counts only if a chain of bonds to oxygen joins the silica to the hafnia. By our own rule, a bond is within 1.25 times the sum of two covalent radii, or 3.1 Å for Ag, Cd, Hg, Tl, Pb, Bi and Po. This test wasn't applied to the blank's cells, or to those of the check against measurements. In trials with P alone, no chain of bonds joined the silica to the hafnia in 3 of 16 cells. The shift of such a cell is that of two separate faces with the oxide between them, and not of a bonded gate stack.", "check_against_measurements": "This method missed its check: for six elements, differences between mean shifts were 0.32 V off, where 0.25 was allowed and predicting no change gives 0.44. That supports a large change's direction, and not its size. The other quantities are unchecked. No measured shift was compared for Nb. No measured shift was compared for P.", "limits": "There is no silicon channel, gate metal or fixed charge, and the layer was put at the interface by hand. The potentials have no explicit long-range electrostatics. PET-MAD's energies favour large dipoles more than r²SCAN's do, so it probably exaggerates differences between layers. The slab's free faces can set its gap. The melt's height is fixed by an assumed volume for each oxide, which the added thickness mostly repeats.", "zero_of_the_shifts": "The blank only adds HfO₂ to HfO₂, which should shift nothing, yet its vacuum step lies 0.26 ± 0.05 V from that of the stack with no layer, for an unknown cause. So the zero of these shifts is unsure by about that much, and those from the blank were mostly more negative than the measured ones.", "threshold_shift_of_all_cells_V": {"mean": -0.595, "standard_error": 0.086, "cells": 114, "mean_from_the_stack_with_no_layer": -0.318}, "r2SCAN": {"vacuum_step_hafnia_less_silica_eV": -0.881, "slab_gap_eV": 3.934, "highest_filled_state_shares": {"O": 0.95, "Si": 0.01, "Hf": 0.0, "Nb": 0.01, "P": 0.04}, "lowest_empty_state_shares": {"O": 0.31, "Si": 0.01, "Hf": 0.05, "Nb": 0.62, "P": 0.0}, "threshold_shift_V": -0.221, "largest_force_left_eV_per_angstrom": 0.116, "dopants": {"Nb": {"effective_coordination_number": 4.06, "oxygen_bond_angstrom": 1.871, "share_of_its_oxygens_on_Si": 0.25, "share_of_its_oxygens_on_Hf": 0.38}, "P": {"effective_coordination_number": 3.86, "oxygen_bond_angstrom": 1.533, "share_of_its_oxygens_on_Si": 0.45, "share_of_its_oxygens_on_Hf": 0.27}}, "strongest_Bragg_peak_of_the_outermost": {"Hf": 1.0, "Si": 0.85}, "fewest_bonds_to_cut_to_part_the_films": 5, "Si_O_Si_bridges": 42, "oxygens_on_one_Si": 12, "O_O_bonds": 0}, "structure_from_the_learned_potentials": {"cell_angstrom": [10.5, 10.5, 30.0], "elements": "O Si O Si O O Si Si O Si O Si O O O O Si O O O O Si Si O O O Si O O O O O Si O O O O Si O O O O Si O O Si Si Si O O O Si O O Si O O O O O O Si Si O O O O O Si Si Si Si O O O O O Hf O Hf O Hf O O O O Hf O O O Hf O O O Hf Hf O O O O O Hf O O O Hf O O O O O Hf Hf Hf Hf Hf Hf O O Hf O O O O Hf Hf O Hf O O Hf O Hf O O O O Hf Hf Hf O O O O O O O O O O O Nb P O P O O P O O O Nb O O O P O O P O P O", "tags": "1100011110000011101010000110011010101000100101000000110010011111111111001212111211112212122112111112212212221221121221222122121222221111221212111111111111111111111111111111", "positions_angstrom": [[0.854, 9.443, 10.164], [7.022, 3.726, 10.762], [5.775, 4.204, 5.455], [0.482, 7.724, 6.098], [7.397, 4.171, 7.465], [2.879, 3.487, 9.798], [2.719, 2.14, 10.7], [3.282, 8.781, 13.846], [8.396, 3.543, 11.605], [7.151, 4.893, 6.018], [1.87, 5.605, 8.333], [2.647, 4.184, 8.344], [4.549, 8.046, 6.356], [10.038, 4.964, 7.33], [6.974, 2.646, 9.556], [6.899, 5.206, 10.198], [6.251, 6.594, 9.764], [0.224, 9.252, 5.554], [7.546, 7.587, 9.523], [6.677, 8.81, 7.469], [5.569, 1.499, 13.773], [1.114, 0.074, 6.006], [10.056, 5.0, 5.698], [2.691, 8.866, 8.259], [0.391, 0.531, 7.374], [10.368, 7.211, 12.266], [4.948, 2.6, 12.757], [0.072, 7.45, 7.674], [1.223, 1.496, 5.225], [10.363, 5.964, 9.904], [9.76, 8.985, 14.062], [8.544, 4.627, 5.194], [2.398, 9.69, 9.664], [0.797, 4.043, 5.218], [6.724, 0.042, 12.367], [3.434, 2.932, 5.509], [6.778, 9.878, 10.05], [5.918, 7.465, 6.987], [4.088, 4.281, 7.608], [10.306, 6.548, 5.216], [3.548, 7.545, 12.87], [8.363, 1.619, 7.56], [0.286, 5.98, 8.354], [1.078, 4.931, 12.064], [2.669, 10.062, 6.06], [0.966, 3.528, 12.779], [9.507, 0.617, 8.182], [7.537, 9.067, 8.814], [5.611, 6.534, 8.279], [2.092, 7.518, 6.046], [8.942, 9.605, 8.287], [4.738, 3.371, 6.412], [3.257, 1.622, 15.054], [9.824, 1.019, 9.747], [7.131, 2.637, 7.949], [1.788, 3.089, 7.472], [8.617, 5.363, 13.284], [5.706, 2.26, 7.182], [6.842, 6.506, 6.05], [7.579, 3.177, 14.042], [2.573, 0.825, 9.737], [0.357, 10.077, 13.695], [3.568, 7.535, 11.241], [4.94, 6.893, 10.693], [2.185, 6.831, 10.793], [3.457, 9.08, 10.727], [6.993, 8.087, 12.091], [1.48, 2.431, 11.715], [10.2, 10.369, 10.842], [0.712, 6.296, 11.278], [1.808, 2.898, 5.834], [3.081, 8.616, 6.694], [0.053, 8.399, 19.721], [2.065, 9.033, 24.802], [5.364, 1.191, 17.614], [5.566, 9.031, 24.798], [1.11, 9.452, 16.274], [0.362, 6.718, 20.7], [8.38, 8.078, 18.322], [3.816, 2.633, 24.364], [9.998, 3.23, 13.369], [5.413, 10.052, 18.754], [5.518, 0.318, 20.932], [2.049, 5.412, 21.122], [3.818, 4.103, 22.973], [7.318, 4.102, 22.982], [2.036, 4.23, 19.468], [2.074, 6.59, 24.747], [9.122, 0.191, 20.983], [0.315, 4.106, 22.986], [7.315, 2.629, 24.369], [3.672, 5.54, 19.108], [9.093, 2.703, 20.998], [9.065, 6.589, 24.754], [3.821, 1.658, 20.692], [0.37, 1.574, 20.702], [9.609, 0.145, 17.109], [7.39, 3.396, 19.215], [0.225, 0.742, 14.884], [2.069, 3.781, 24.794], [7.32, 1.376, 22.783], [3.856, 6.826, 20.667], [3.824, 6.631, 22.788], [0.308, 1.38, 22.788], [1.913, 9.583, 13.587], [5.568, 5.22, 23.27], [0.313, 9.351, 22.988], [7.318, 6.629, 22.792], [5.463, 5.525, 20.987], [3.814, 9.351, 22.982], [9.064, 3.78, 24.802], [7.26, 1.662, 20.63], [5.485, 4.405, 19.346], [3.817, 7.882, 24.375], [2.075, 9.348, 19.683], [0.315, 7.884, 24.382], [9.066, 5.221, 23.278], [2.1, 0.221, 21.22], [5.567, 1.337, 24.734], [7.316, 7.881, 24.378], [3.814, 1.376, 22.782], [3.701, 3.03, 18.876], [7.318, 9.348, 22.984], [5.567, 6.587, 24.748], [3.534, 1.664, 17.192], [0.314, 2.633, 24.372], [5.505, 2.829, 20.741], [5.567, 10.465, 23.265], [0.318, 6.632, 22.796], [9.064, 9.032, 24.806], [2.064, 10.468, 23.271], [5.563, 3.779, 24.795], [9.209, 4.149, 19.645], [2.102, 7.866, 21.002], [7.362, 0.212, 19.14], [9.198, 5.512, 21.087], [2.064, 1.341, 24.739], [9.064, 10.468, 23.272], [9.239, 9.807, 19.033], [2.069, 5.222, 23.272], [3.941, 1.864, 11.729], [9.062, 1.338, 24.745], [3.319, 3.672, 16.261], [4.284, 8.556, 19.813], [3.522, 10.102, 16.678], [2.103, 2.777, 20.911], [4.59, 9.746, 13.668], [3.058, 8.105, 15.368], [5.824, 8.586, 17.423], [4.206, 3.622, 13.816], [3.434, 0.426, 19.077], [9.366, 7.056, 14.036], [8.553, 3.827, 13.175], [5.844, 3.503, 11.82], [3.141, 3.125, 14.849], [7.882, 7.107, 15.522], [6.52, 5.719, 18.066], [0.413, 0.412, 16.386], [8.843, 9.525, 11.221], [2.41, 8.188, 17.879], [1.374, 1.384, 17.005], [7.135, 7.3, 17.213], [0.579, 0.239, 19.217], [0.383, 5.482, 19.097], [0.312, 3.003, 19.156], [5.961, 0.006, 13.819], [0.108, 6.43, 15.012], [6.792, 10.033, 14.906], [2.581, 8.936, 16.588], [0.101, 0.368, 12.312], [7.316, 9.381, 11.485], [1.806, 3.538, 14.198]]}, "structure_after_r2SCAN": {"cell_angstrom": [10.5, 10.5, 30.0], "elements": "O Si O Si O O Si Si O Si O Si O O O O Si O O O O Si Si O O O Si O O O O O Si O O O O Si O O O O Si O O Si Si Si O O O Si O O Si O O O O O O Si Si O O O O O Si Si Si Si O O O O O Hf O Hf O Hf O O O O Hf O O O Hf O O O Hf Hf O O O O O Hf O O O Hf O O O O O Hf Hf Hf Hf Hf Hf O O Hf O O O O Hf Hf O Hf O O Hf O Hf O O O O Hf Hf Hf O O O O O O O O O O O Nb P O P O O P O O O Nb O O O P O O P O P O", "tags": "1100011110000011101010000110011010101000100101000000110010011111111111001212111211112212122112111112212212221221121221222122121222221111221212111111111111111111111111111111", "positions_angstrom": [[0.918, 9.414, 10.156], [7.171, 3.78, 10.727], [5.775, 4.204, 5.455], [0.482, 7.724, 6.098], [7.397, 4.171, 7.465], [2.874, 3.489, 9.794], [2.817, 2.144, 10.704], [3.549, 8.936, 13.76], [8.531, 3.632, 11.593], [7.151, 4.893, 6.018], [1.87, 5.605, 8.333], [2.647, 4.184, 8.344], [4.549, 8.046, 6.356], [10.038, 4.964, 7.33], [7.06, 2.657, 9.563], [7.071, 5.23, 10.092], [6.313, 6.578, 9.738], [0.224, 9.252, 5.554], [7.571, 7.608, 9.524], [6.677, 8.81, 7.469], [5.762, 1.685, 13.673], [1.114, 0.074, 6.006], [10.056, 5.0, 5.698], [2.691, 8.866, 8.259], [0.391, 0.531, 7.374], [10.632, 7.332, 12.238], [5.063, 2.72, 12.645], [0.072, 7.45, 7.674], [1.223, 1.496, 5.225], [10.423, 6.001, 9.922], [10.144, 9.07, 14.148], [8.544, 4.627, 5.194], [2.455, 9.684, 9.665], [0.797, 4.043, 5.218], [6.982, 0.216, 12.328], [3.434, 2.932, 5.509], [6.85, 9.945, 10.033], [5.918, 7.465, 6.987], [4.088, 4.281, 7.608], [10.306, 6.548, 5.216], [3.722, 7.639, 12.846], [8.363, 1.619, 7.56], [0.286, 5.98, 8.354], [1.14, 4.922, 12.025], [2.669, 10.062, 6.06], [1.096, 3.559, 12.82], [9.507, 0.617, 8.182], [7.537, 9.067, 8.814], [5.611, 6.534, 8.279], [2.092, 7.518, 6.046], [8.942, 9.605, 8.287], [4.738, 3.371, 6.412], [3.554, 1.824, 14.964], [9.862, 1.0, 9.742], [7.131, 2.637, 7.949], [1.788, 3.089, 7.472], [8.939, 5.477, 13.236], [5.706, 2.26, 7.182], [6.842, 6.506, 6.05], [7.696, 3.424, 14.042], [2.613, 0.821, 9.764], [0.641, 10.203, 13.657], [3.692, 7.533, 11.226], [5.047, 6.839, 10.714], [2.341, 6.78, 10.778], [3.565, 9.063, 10.668], [6.94, 8.23, 12.091], [1.688, 2.423, 11.841], [10.268, 10.347, 10.825], [0.848, 6.31, 11.255], [1.808, 2.898, 5.834], [3.081, 8.616, 6.694], [0.562, 8.755, 19.684], [2.621, 9.398, 24.678], [5.855, 1.463, 17.449], [6.122, 9.396, 24.673], [1.538, 9.732, 16.248], [0.909, 7.044, 20.577], [8.965, 8.403, 18.18], [4.372, 2.998, 24.24], [10.112, 3.236, 13.361], [5.952, 10.379, 18.664], [6.048, 0.669, 20.806], [2.608, 5.754, 20.983], [4.374, 4.468, 22.849], [7.874, 4.467, 22.858], [2.581, 4.576, 19.324], [2.63, 6.955, 24.622], [9.652, 0.562, 20.878], [0.871, 4.471, 22.861], [7.871, 2.994, 24.244], [4.237, 5.867, 18.984], [9.644, 3.069, 20.863], [9.621, 6.954, 24.629], [4.355, 2.003, 20.573], [0.907, 1.941, 20.574], [10.05, 0.476, 17.032], [7.923, 3.686, 19.118], [0.602, 0.933, 14.782], [2.625, 4.147, 24.669], [7.876, 1.742, 22.658], [4.394, 7.159, 20.544], [4.38, 6.996, 22.663], [0.864, 1.745, 22.663], [2.202, 9.761, 13.469], [6.124, 5.585, 23.146], [0.869, 9.716, 22.864], [7.874, 6.994, 22.667], [6.005, 5.871, 20.884], [4.37, 9.716, 22.857], [9.62, 4.145, 24.677], [7.813, 2.013, 20.514], [6.025, 4.718, 19.266], [4.373, 8.247, 24.25], [2.595, 9.686, 19.604], [0.871, 8.25, 24.257], [9.622, 5.586, 23.153], [2.652, 0.584, 21.1], [6.123, 1.702, 24.61], [7.872, 8.246, 24.254], [4.37, 1.741, 22.658], [4.239, 3.342, 18.74], [7.874, 9.714, 22.859], [6.123, 6.952, 24.623], [4.02, 1.93, 17.096], [0.87, 2.998, 24.248], [6.036, 3.169, 20.648], [6.123, 10.83, 23.14], [0.874, 6.997, 22.672], [9.62, 9.398, 24.682], [2.62, 10.834, 23.146], [6.119, 4.144, 24.67], [9.74, 4.498, 19.488], [2.643, 8.196, 20.894], [7.888, 0.537, 19.044], [9.754, 5.839, 20.954], [2.62, 1.706, 24.614], [9.62, 10.834, 23.147], [9.759, 10.14, 18.945], [2.625, 5.587, 23.147], [4.15, 1.901, 11.594], [9.618, 1.703, 24.62], [3.649, 3.917, 16.124], [4.799, 8.904, 19.719], [3.973, 10.359, 16.575], [2.647, 3.137, 20.775], [4.841, 9.9, 13.517], [3.403, 8.342, 15.309], [6.339, 8.85, 17.405], [4.252, 3.793, 13.592], [3.951, 0.752, 18.957], [9.752, 7.138, 14.053], [8.724, 3.958, 13.157], [5.964, 3.658, 11.755], [3.331, 3.308, 14.767], [8.29, 7.285, 15.459], [7.145, 6.029, 18.086], [0.854, 0.696, 16.298], [8.928, 9.481, 11.199], [2.877, 8.468, 17.826], [1.812, 1.682, 16.879], [7.662, 7.592, 17.178], [1.099, 0.576, 19.111], [0.939, 5.834, 18.961], [0.854, 3.35, 19.029], [6.174, 0.198, 13.746], [0.506, 6.46, 14.977], [6.97, 10.267, 14.875], [3.013, 9.212, 16.532], [0.204, 0.39, 12.264], [7.398, 9.468, 11.469], [1.916, 3.661, 14.249]]}, "notes_on_the_results": {"note": "This is one small cell. Its step scatters from cell to cell by 0.6 to 1.2 V, depending on the layer, so only the mean of many is a prediction. A state's shares are as the DFT code divides it among the atoms, and another division would give other shares. In 30 of the 114 cells in the mean, cutting 3 bonds or fewer would part the two films. The other 84 have a mean shift of −0.62 ± 0.10 V."}, "run_times": ["melt and quench of 2 cells with the learned potential PET-MAD, 64 runs (172 atoms): 2,128 to 6,033 s each on 4 vCPUs (AMD EPYC, Intel Xeon).", "r²SCAN relaxation, 127 runs (172 atoms): 105 to 955 s each on 16 vCPUs (AMD EPYC, Intel Xeon).", "HSE06 single point, 3 runs (172 atoms): 422 to 523 s each on 16 vCPUs (AMD EPYC, Intel Xeon)."]}